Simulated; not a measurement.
{"formula": "AgCu2AsS4", "space_group": "I-42m", "property": "point defect", "of": {"defect": "interstitial H"}, "method": {"name": "HSE06 supercell at one k-point, with the atoms held where r²SCAN left them after a search in PBEsol, and corrected for its size", "program": "VASP 6.6.1, with our DFT code for the band gap and the permittivities, our DFT code for the step to the valence-band top, and pydefect 0.10.1 for the correction", "known_error": "This sort of defect wasn't checked systematically, but donors' levels deeper than 0.1 eV were 0.3 eV from measured ones on average, and anion vacancies' 0.5 eV. Any check of this hybrid's levels against measurement, here or in the notes, used r²SCAN's step from the supercell's highest filled level to the valence-band top. None was repeated with the hybrid's own step, which is used here. That step is calculated in our DFT code, and is taken to be the same in VASP."}, "notes": ["Only its likeliest places were calculated, so a lower one may have been missed. Only the nearest neighbours are listed, so longer bonds may be left out.", "The remaining notes are on the crystal's structure and ground state.", "r²SCAN puts Cu's and Ag's filled d levels too high, so such a compound's gap is typically 0.6 to 1.1 eV too narrow, and can close."], "caution": "Some of these results are doubtful; see the notes after them.", "structure": {"cell": {"a": 5.53, "c": 10.172}, "sites": [["Ag", "2a", 0, 0, 0], ["Cu", "4d", 0, 0.5, 0.25], ["As", "2b", 0, 0, 0.5], ["S", "8i", 0.2265, 0.2265, 0.3661]], "relaxed_in": "r²SCAN", "starting_structure": "a calculated one from the Alexandria database"}, "values": {"host_band_gap_eV": 1.2, "stable_charges": [1, -1], "transition_levels": [{"charges": "+1/-1", "above_valence_band_eV": 0.61, "below_conduction_band_eV": 0.59}]}, "ground_state": {"method": "r²SCAN", "program": "our DFT code", "energy_above_hull_meV_per_atom": 21, "magnetic_order": "none"}, "notes_on_the_results": {"notes": ["Charges from +1 to −1 were calculated, in a supercell of 48 atoms whose images lie 10.1 Å apart. There, at one mean-value k-point, away from Γ, VASP relaxed eleven defect structures with PBEsol, and then, with r²SCAN, the best at each charge that the defect held. A relaxation stops, often at its first step in the second functional, once it is predicted to gain under 4 meV more in the first or 8 meV in the second, and that gain is counted. One that runs out of steps may have up to 50 meV left. The size correction (after Kumagai and Oba) uses a static permittivity of 12.1 to 13.4 by axis, from our DFT code's perturbation theory with r²SCAN. That functional gives this crystal a direct gap of only 0.41 eV, so the permittivity is a rough one, from a coarse k-mesh that avoids the points of high symmetry.", "VASP then ran HSE06 on three of the defect's structures and on the perfect cell, with the atoms held. Those are the states that were stable in r²SCAN or might become so, and the hybrid hasn't tested any other charge. The valence-band top is the perfect cell's highest level, moved by HSE06's own step from its k-point to the true top, and the gap of 1.2 eV is HSE06's by our DFT code. The step from the perfect cell's highest filled level to the valence-band top is 0.33 eV, by two HSE06 runs in our DFT code on r²SCAN's structures: the perfect supercell at its one k-point, and the crystal's own cell on a k-mesh. Having only one k-point shifts that level, usually downwards through the exact exchange, and counting the step from it cancels that error.", "As the Fermi level rises through the gap, the defect's charge goes from +1 to −1. (+1/−1) lies 0.61 eV above the valence-band top and 0.59 eV below the conduction-band bottom. It takes more than one electron at once (negative U), and there the charge 0 lies 0.16 eV higher.", "Counting from the valence-band top, the study from r²SCAN's energies, in the same gap, has (+1/−1) at 0.66 eV.", "At a charge of +1, it has 1 S at 1.35 Å. At a charge of −1, it has 1 S at 1.37 Å, and one S atom has moved 0.8 Å towards it.", "Not every starting structure settled in the search for a distortion that traps an electron at a charge of +1, so a lower state at a charge of 0 may have been missed."]}, "run_times": {"this_property": ["Our DFT code, r²SCAN single point (8 atoms, 75 k-points): 4 s on 4 vCPUs (AMD EPYC 9R45).", "Our DFT code, HSE06 single point with band energies (8 atoms, 5×5×5 k-mesh, bands at 1 k-point): 59 s on 16 vCPUs (AMD EPYC).", "Our DFT code, r²SCAN single point with band energies (8 atoms, 147 k-points, bands at 4 k-points): 10 s on 4 vCPUs (AMD EPYC).", "Our DFT code, r²SCAN DFPT permittivity and Born charges with their ground state (8 atoms, 75 k-points): 13 min on 4 vCPUs (Intel Xeon Platinum 8488C).", "Our DFT code, r²SCAN DFPT Γ-point phonons with their ground state (8 atoms, 75 k-points): 22 min on 4 vCPUs (Intel Xeon 6975P-C).", "pydefect, finite-size charge corrections, 13 runs: 1 to 4 s each on 4 vCPUs, summing to 29 s.", "Our DFT code, HSE06 single point of the perfect supercell for the step to the valence-band top (48 atoms, 1 k-point): 21 s on 16 vCPUs (Intel Xeon).", "Our DFT code, HSE06 single point with band edges for the step to the valence-band top (8 atoms, 125 k-points): 21 s on 16 vCPUs (Intel Xeon).", "Its runs, timed or not, include those on the perfect crystal, and the semilocal search for the defect's structures."]}}